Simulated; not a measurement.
{"formula": "FeGaF6", "space_group": "R-3", "property": "infrared spectrum", "method": {"name": "r²SCAN+U (U = 2.5 eV on Fe), from the harmonic vibrations at Γ and the Born charges, with those charges from Berry phases, and with the electronic permittivity in HSE06", "program": "dft", "known_error": "In our tests of r²SCAN on 200 measured infrared and Raman lines of 41 crystals, half of the frequencies were within 1.6% and nine in ten within 7%, soft ones worst, but no intensity was compared with a measurement; none of those tests was on a magnet."}, "notes": ["In our tests HSE06's electronic permittivity was 5% below the measured one in MnO, and 7 to 25% below PBEsol+U's in four oxides.", "By symmetry, the optical modes are 3Ag + 3Eg, seen in Raman spectra alone; and 4Au + 4Eu, seen in infrared spectra alone.", "Only a few kinds of bond are examined in naming a mode's motion, so it may also stretch others.", "The magnetic order has less symmetry than the atoms, and the modes are averaged over its domains, so any splitting that it causes is left out.", "The lines are at their harmonic, transverse frequencies. Stability away from Γ wasn't calculated. Intensities are areas, averaged over directions and for a mole of the formula as it's written. A relative one has the largest as 100, and is null where symmetry forbids the line. Brackets give the direction of the field that is absorbed. Only the main shares of the kinetic energy are given.", "The remaining notes are on the crystal's structure and ground state.", "In our tests on five chlorides and bromides, the gap in r²SCAN with a U was up to 1.5 eV too narrow. We have tested no fluoride, whose gap may be several eV too narrow.", "r²SCAN+U can choose the wrong magnetic order, or give one to a crystal that really has none."], "values": {"infrared_active_lines": 8, "strongest_line_cm-1": 534, "its_intensity_km_per_mol": 985, "total_intensity_km_per_mol": 2795, "highest_polar_longitudinal_frequency_cm-1": 669, "lines": [{"frequency_cm-1": 133, "symmetry": "Eg", "relative_intensity": null, "raman_active": true, "kinetic_energy": "F 100%"}, {"frequency_cm-1": 178, "symmetry": "Eu (⊥ c)", "relative_intensity": 8, "raman_active": false, "kinetic_energy": "F 95%"}, {"frequency_cm-1": 210, "symmetry": "Au (∥ c)", "relative_intensity": 35, "raman_active": false, "kinetic_energy": "F 66%, Fe 20%"}, {"frequency_cm-1": 214, "symmetry": "Au (∥ c)", "relative_intensity": 2, "raman_active": false, "kinetic_energy": "F 77%, Ga 16%"}, {"frequency_cm-1": 215, "symmetry": "Eu (⊥ c)", "relative_intensity": 41, "raman_active": false, "kinetic_energy": "F 44%, Ga 29%, Fe 28%"}, {"frequency_cm-1": 224, "symmetry": "Ag", "relative_intensity": null, "raman_active": true, "kinetic_energy": "F 100%"}, {"frequency_cm-1": 292, "symmetry": "Ag", "relative_intensity": null, "raman_active": true, "kinetic_energy": "F 100%"}, {"frequency_cm-1": 318, "symmetry": "Eg", "relative_intensity": null, "raman_active": true, "kinetic_energy": "F 100%"}, {"frequency_cm-1": 368, "symmetry": "Eu (⊥ c)", "relative_intensity": 34, "raman_active": false, "kinetic_energy": "Fe 40%, Ga 35%, F 25%"}, {"frequency_cm-1": 377, "symmetry": "Au (∥ c)", "relative_intensity": 0, "raman_active": false, "kinetic_energy": "Fe 42%, Ga 36%, F 22%"}, {"frequency_cm-1": 421, "symmetry": "Eg", "relative_intensity": null, "raman_active": true, "kinetic_energy": "F 100%", "motion": "stretches Ga–F and Fe–F"}, {"frequency_cm-1": 525, "symmetry": "Au (∥ c)", "relative_intensity": 64, "raman_active": false, "kinetic_energy": "F 87%", "motion": "stretches Ga–F and Fe–F"}, {"frequency_cm-1": 534, "symmetry": "Eu (⊥ c)", "relative_intensity": 100, "raman_active": false, "kinetic_energy": "F 89%", "motion": "stretches Fe–F and Ga–F"}, {"frequency_cm-1": 649, "symmetry": "Ag", "relative_intensity": null, "raman_active": true, "kinetic_energy": "F 100%", "motion": "stretches Ga–F and Fe–F"}]}, "structure": {"cell": {"a": 5.016, "c": 13.287}, "sites": [["Fe", "3a", 0, 0, 0], ["Ga", "3b", 0, 0, 0.5], ["F", "18f", 0.005, 0.3865, 0.2489]], "relaxed_in": "r²SCAN+U (U = 2.5 eV on Fe)", "starting_structure": "a calculated one from the Alexandria database"}, "ground_state": {"method": "r²SCAN+U", "program": "dft", "energy_above_hull_meV_per_atom": 7, "magnetic_order": "antiferromagnetic"}, "notes_on_the_results": {"notes": ["The Born charges, as means over directions and each element's atoms, are 3.53 for Fe, 3.45 for Ga and −1.16 for F. A line's dipole needn't follow from the mean Born charges, since their principal values run from −2.07 to −0.68 for F."]}, "run_times": {"this_property": ["r²SCAN+U finite-difference Γ-point phonons with their ground state (16 atoms, 60 k-points, spin-polarised): 7.2 min on 16 vCPUs (Intel Xeon).", "r²SCAN+U single point with Berry-phase polarisation, 25 runs (16 atoms, 100 k-points, spin-polarised): 8 to 29 s each on 16 vCPUs, summing to 8.2 min.", "HSE06 single point (16 atoms, 18 k-points, spin-polarised): 32 s on 16 vCPUs (AMD EPYC).", "HSE06 DFPT permittivity and Born charges with their ground state (16 atoms, 18 k-points, further k-points of its own for the field's response, spin-polarised): 4.4 min on 16 vCPUs (Intel Xeon).", "Together these used 5.4 vCPU-hours."]}}